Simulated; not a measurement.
{"formula": "AcOCl", "space_group": "P4/nmm", "property": "electric field gradients and quadrupole couplings", "method": {"name": "r²SCAN", "program": "dft", "known_error": "In our tests on 74 crystals, 83 quadrupole couplings of various elements lay typically 10% from the measured ones, and within 25% four times in five, though small ones can be far off."}, "notes": ["The gradients are for atoms at rest. Vzz is the tensor's principal value of largest size. A coupling is the size of eQVzz/h, for the isotope's tabulated quadrupole moment Q (Stone, IAEA, INDC(NDS)-0833, 2021).", "We haven't compared a gradient at Ac with measurement, so the known error doesn't cover it.", "The values leave out spin–orbit coupling.", "The remaining notes are on the crystal's structure and ground state.", "The gap in r²SCAN is typically 20 to 30% too narrow, by our tests."], "structure": {"origin_choice": 2, "cell": {"a": 4.258, "c": 7.138}, "sites": [["Ac", "2c", 0.25, 0.25, 0.1775], ["O", "2a", 0.75, 0.25, 0], ["Cl", "2c", 0.25, 0.25, 0.632]], "relaxed_in": "r²SCAN", "starting_structure": "a measured one from the Crystallography Open Database"}, "values": {"sites": {"Ac": {"Vzz_1e21_V_per_m2": 12.4, "asymmetry": 0.0}, "O": {"Vzz_1e21_V_per_m2": 0.31, "asymmetry": 0.0, "isotope": "17O", "quadrupole_coupling_size_MHz": 0.192, "highest_NQR_line_MHz": 0.058}, "Cl": {"Vzz_1e21_V_per_m2": -0.72, "asymmetry": 0.0, "Vzz_axis": "along c (towards a neighbouring Ac)", "isotope": "35Cl", "quadrupole_coupling_size_MHz": 1.43, "highest_NQR_line_MHz": 0.714}}}, "ground_state": {"method": "r²SCAN", "program": "dft", "energy_above_hull_meV_per_atom": 0, "magnetic_order": "none"}, "notes_on_the_results": {"notes": ["By Löwdin's projections, Cl's p orbital along the axis of Vzz holds 1.80 electrons, and the two across it 1.80 each on average. These counts move charge from anions to cations, so they compare only between sites with like neighbours, and to about 0.03 electron. In our tests an imbalance of under 0.2 electron followed the gradient poorly."]}, "run_times": {"this_property": ["r²SCAN single point with electric field gradients (6 atoms, 294 k-points): 7 s on 4 vCPUs (AMD EPYC).", "r²SCAN single point (6 atoms, 294 k-points): 9 s on 4 vCPUs (AMD EPYC).", "Together these used 64 vCPU-seconds."]}}